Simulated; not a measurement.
{"formula": "VIr", "space_group": "Cmmm", "property": "magnetocrystalline anisotropy and orbital moments", "method": {"name": "r²SCAN with spin–orbit coupling, in the projected form, by second variation, summed by tetrahedra", "program": "dft", "known_error": "On 20 ferromagnetic metals in our tests, given their measured structures and orders, it had the measured easy direction for 16 and the anisotropy constant within a factor of two for 10, but another order can reverse its sign. r²SCAN has no unique form for spins that can tilt. On 60 random magnets with small cells, in the DFT code but with smearing, older PAW data and coarser k-meshes, the spin–orbit part in its multicollinear form, which we trust less, differed from the projected form's by a median of 21%, and had the other sign for 6. In the projected form, second variation came within 10% of self-consistent runs for 56 of the 58 of those that had both."}, "notes": ["In the calculated order, spins are opposed in all of the V–V pairs at 2.34 Å and in none at 2.81 Å. The real crystal's pattern can be another.", "With so heavy an element, second variation can be a third off a self-consistent result.", "The anisotropy is for 0 K, and includes the dipolar energy. We haven't tested the orbital moments against measurements."], "caution": "The crystal's structure or ground state is in some doubt; see the notes after the results.", "values": {"anisotropy_constant_MJ_per_m3": 0.35, "anisotropy_energy_meV_per_magnetic_atom": 0.059, "easy_axis": "c", "hard_axis": "a", "direction_is_clear_of_the_k_point_error": true, "orbital_moments_μB": {"spins along c": {"V": 0.01}, "spins along b": {"V": 0.011}}}, "structure": {"cell": {"a": 5.745, "b": 6.731, "c": 2.811}, "sites": [["V", "4g", 0.2034, 0, 0], ["Ir", "4j", 0, 0.2832, 0.5]], "relaxed_in": "r²SCAN", "starting_structure": "a measured one from the Crystallography Open Database"}, "ground_state": {"method": "r²SCAN", "program": "dft", "energy_above_hull_meV_per_atom": 0, "magnetic_order": "antiferromagnetic", "kind_of_order_is_decided_in_this_method": false}, "notes_on_the_results": {"notes": ["Spin–orbit coupling is added to the collinear state by second variation. In r²SCAN the spin moments within atomic spheres are V ±0.29 μB.", "The easiest direction is c. Spins along b cost 0.059 meV per magnetic atom more, and along a, the hardest, 0.070. The barrier between the first two is K = 0.347 MJ/m³, to within about 0.170 from the k-points and how they are summed.", "In meV per magnetic atom, the energy along b less that along c is made of +0.043 from spin–orbit coupling in second variation with smearing, +0.015 from removing the smearing and +0.001 from the dipolar fields between the atoms (without a sample's shape). Half the change in each element's spin–orbit energy is V −0.014, Ir +0.046. That splits what two elements cause together equally between them, and would add up to the first part if second order were exact.", "Orbital moments are means over a site's atoms, projected on orthogonalised (Löwdin) atomic orbitals, in second variation, and positive where parallel to the atom's spin.", "The dipolar part is summed over the spin density of the run without spin–orbit coupling. It leaves out each atom's field on itself, taking an atom to be all the points that lie nearest to it.", "In its projected form, r²SCAN sees the spin density only along the direction that is being tested, so a tilt of the spins away from that direction has no exchange field.", "The finest k-mesh has 18,522 points. The directions' energies are summed on it by tetrahedra, which have no smearing but converge more slowly with the k-mesh. The density, the spin and orbital moments and the elements' shares have a Gaussian smearing of 0.1 eV. The PAW data and the cutoff, of 627 eV, are the defaults of the DFT code.", "The remaining notes are on the crystal's structure and ground state.", "The magnetic order is undecided, since the lowest states are too close to rank with confidence. DFT often gives a metal weak moments that the real one lacks, so this one's may not be real."]}, "run_times": {"this_property": ["r²SCAN single point (4 atoms, 686 k-points, spin-polarised): 58 s on 4 vCPUs (Intel Xeon).", "NumPy and SciPy, dipolar sum over the spin density: 2 s on 4 vCPUs (Intel Xeon).", "r²SCAN single point with force-theorem magnetic anisotropy, continued from the converged state, 2 runs (4 atoms, 686 k-points, spin-polarised): 8.4 min (5,488-point k-mesh for the non-self-consistent bands) and 20 min (18,522-point k-mesh for the non-self-consistent bands) on 4 vCPUs (Intel Xeon).", "Together these used 1.9 vCPU-hours."]}}